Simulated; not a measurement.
{"formula": "KClO4", "space_group": "Pnma", "property": "Bader charges", "method": {"name": "r²SCAN, with Bader's analysis of the density", "program": "our DFT code", "known_error": "In our tests on over 100 crystals, our DFT code's and VASP's mean charges of an element differed by 0.01 e in the median, and by about 0.3 e at most, in perchlorates, where our DFT code's match a calculation with all the electrons."}, "notes": ["A Bader charge is not an oxidation state: in a salt it's usually smaller, and in an alloy it also counts how the atoms share the space.", "Our own script averages the atoms' charges, and gives any maximum of the density on a bond between two like atoms of a non-metal or metalloid to those atoms.", "The remaining notes are on the crystal's structure and ground state.", "The gap in r²SCAN is typically 20 to 30% too narrow, by our tests."], "caution": "The crystal's structure or ground state is in some doubt; see the notes after the results.", "values": {"mean_charges_e": {"K": 0.91, "Cl": 3.34, "O": -1.06}, "mean_basin_volumes_Å3": {"K": 19.4, "Cl": 5.3, "O": 16.2}}, "structure": {"cell": {"a": 8.788, "b": 5.636, "c": 7.238}, "sites": [["K", "4c", 0.1807, 0.25, 0.1593], ["Cl", "4c", 0.0701, 0.25, 0.6874], ["O", "4c", 0.1951, 0.25, 0.5571], ["O", "4c", 0.4264, 0.25, 0.9084], ["O", "8d", 0.0809, 0.0406, 0.8041]], "relaxed_in": "r²SCAN", "starting_structure": "a measured one from the Crystallography Open Database"}, "ground_state": {"method": "r²SCAN", "program": "our DFT code", "energy_above_hull_meV_per_atom": 28, "magnetic_order": "none"}, "notes_on_the_results": {"notes": ["The remaining notes are on the crystal's structure and ground state.", "Only estimates put some other structures of this formula higher, so one may still be lower. They rest partly on a stored DFT result in our DFT code's r²SCAN+rVV10, shifted by a fit to the scale of our DFT code's r²SCAN, and partly on structures that a learned potential relaxed, and DFT didn't."]}, "run_times": {"this_property": ["Our DFT code, r²SCAN single point with Bader charges (24 atoms, 120 k-points): 15 s on 16 vCPUs (AMD EPYC)."]}}